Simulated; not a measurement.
{"formula": "Rb2NiRhF6", "space_group": "I4/mmm", "property": "refractive index and optical absorption", "method": {"name": "r²SCAN+U by independent particles, moved to HSE06's gap, without excitons, local fields, phonons or spin–orbit coupling", "program": "dft", "known_error": "We have no test on magnets, and in our tests on 54 other crystals with direct gaps over 1.2 eV, it missed the refractive index measured below the gap by 3% on average."}, "notes": ["The onsets share the error of HSE06's gap. In our tests on 44 magnetic insulators of 3d metals, HSE06 missed the measured gap, mostly an edge of absorption, by 0.7 eV on average, and was usually too wide.", "The remaining notes are on the crystal's structure and ground state.", "r²SCAN+U can choose the wrong magnetic order, or give one to a crystal that really has none."], "caution": "Some of these results are doubtful; see the notes after them.", "structure": {"cell": {"a": 5.955, "c": 8.152}, "sites": [["Rb", "4d", 0, 0.5, 0.25], ["Ni", "2a", 0, 0, 0], ["Rh", "2b", 0, 0, 0.5], ["F", "4e", 0, 0, 0.2518], ["F", "8h", 0.2371, 0.2371, 0]], "relaxed_in": "r²SCAN+U (U = 2.4 eV on Ni)", "starting_structure": "a calculated one from the Alexandria database"}, "values": {"refractive_index_at_long_wavelengths": 1.64, "electronic_permittivity": 2.68, "refractive_index_at_589_nm": 1.67, "refractive_index_at_589_nm_by_polarisation": {"across c": 1.69, "along c": 1.64}, "birefringence_at_long_wavelengths": 0.024, "birefringence_at_589_nm": 0.049, "abbe_number": 17, "onset_of_direct_absorption_at_1_per_μm_eV": 3.05, "onset_above_band_gap_eV": 0.29, "onset_of_direct_absorption_at_10_per_μm_eV": 3.07, "direct_absorption_at_589_nm_per_μm": 0, "efficiency_of_an_ideal_solar_cell_0.5_μm_thick_by_direct_absorption_percent": 2.3}, "ground_state": {"method": "r²SCAN+U", "program": "dft", "energy_above_hull_meV_per_atom": 91, "magnetic_order": "antiferromagnetic"}, "notes_on_the_results": {"notes": ["Every transition is moved up by 1.84 eV, which makes the least direct gap 3.05 eV, as in HSE06. The band gap in HSE06 is 2.76 eV, and without phonons nothing is absorbed between the two.", "The transition across r²SCAN+U's least direct gap is forbidden or nearly so: its Kane energy 2|p|²/m is under 0.01 eV. The first transition at that point whose mean Kane energy is 1 eV or more lies 3.02 eV higher. But absorption is strong just above that gap, so the transition across the least direct gap doesn't describe the edge.", "Some polarisation reaches 1 per μm at 3.05 eV, but from 3.65 to 4.33 eV none does, and only at 5.66 eV do they all. By axis, it is first reached at 3.05 eV across c and 5.57 eV along c. In between, the strongest absorption falls back to 0.02 per μm, at 4.64 eV.", "Up to 10 eV, the mean ε₂, smoothed by 0.1 eV, has 6 peaks, of which the lowest in energy and the most prominent are 0.97 at 3.1 eV, 1.7 at 5.0 eV, 1.8 at 6.2 eV and 1.6 at 7.0 eV.", "Sunlight (AM1.5G) offers 3.4 mA/cm² above the band gap of 2.76 eV, of which a film 500 nm thick on a mirror, with no reflection at its front, absorbs 1.0 by direct transitions. With only the radiative loss of a perfect absorber with that gap, a film's efficiency would be 2.3%. That is as uncertain as the absorption near the edge.", "The shift exceeds the gap that it corrects, so the strength of the absorption near the edge is uncertain. Where that absorption is strong, the index is uncertain too, even at long wavelengths. In a magnet one shift for all transitions is crude, and those within an ion's own shell, which colour many such crystals, are missing.", "A weaker band lies below the main absorption, and the onset at 1 per μm may be either's.", "The remaining notes are on the crystal's structure and ground state.", "The crystal has moments on Rh, which has no U, and in our tests on such compounds the gap in r²SCAN+U was typically a third of HSE06's.", "The ground state leaves out spin–orbit coupling, which is strong on Rh, and can change or remove the moments, and with them the order and any gap."]}, "run_times": {"this_property": ["HSE06 single point (20 atoms, 32 k-points, spin-polarised): 40 s on 16 vCPUs (Intel Xeon).", "r²SCAN+U single point with independent-particle optics (20 atoms, 150 k-points, 75-point k-mesh for the optics, 177 bands, k·p interpolation between the k-points, spin-polarised): 75 s on 16 vCPUs (Intel Xeon).", "r²SCAN+U single point with independent-particle optics (20 atoms, 150 k-points, 1 k-point for the optics, 47 empty bands, spin-polarised): 16 s on 16 vCPUs (AMD EPYC).", "Together these used 35 vCPU-minutes."]}}